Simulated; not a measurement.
{"formula": "Ga2AsP", "space_group": "P-4m2", "property": "barrier to an ion's migration", "of": {"ion": "Ga", "charge": 3, "mechanism": "vacancy", "path": "the easiest that leads in all three directions"}, "method": {"name": "r²SCAN in a supercell, on paths from nudged elastic bands in the learned potential PET-MAD", "program": "The DFT code, with UPET 0.3.1 and ASE 3.30 for the paths"}, "notes": ["The barrier is the least energy, above the lowest form of one isolated vacancy, at which the hops that were found join into one network in three directions. The energy to make the vacancy, its binding to other defects, and zero-point motion are left out.", "The potential's own values and the size corrections come from structures that the learned potential PET-MAD relaxed and DFT didn't. The potential was trained on r²SCAN, and has no notion of charge.", "Each energy has its own size correction, for the strain between the defect and its periodic copies, which the potential finds in a cell of 256 atoms. By a sum over point charges, the charge's interaction with its copies makes the barrier too high by about 1.5 eV divided by the static permittivity, which wasn't calculated.", "Fixed settings of the search for hops, unless a run says otherwise: BFGS relaxes the defect's forms to 0.015 eV/Å or for 150 steps, whichever comes first. A band starts with 5 to 9 images between its ends, and has springs of 1 eV/Å² and the improved tangent. FIRE moves it to 0.3 eV/Å or for 25 steps, and then, with its top image climbing and looser limits for the others, to 0.04 eV/Å or for 80 steps. A band that passes a resting place is split there. A top image that hasn't settled is then moved on its own, by BFGS. A hop is given up if its ends relax to other places, if over 0.12 eV/Å is left on its top image, or if an atom jumps over 2.2 Å between images. In a larger cell BFGS relaxes each form and saddle to 0.01 eV/Å or for 110 steps, with a saddle kept from moving along its band. Any band still running 120 minutes into the search is stopped, and so is any relaxation at 180 minutes.", "Fixed settings of DFT's correction of a hop: it takes up to 10 quasi-Newton steps, which start from the potential's force constants and move no atom over 0.2 Å. They end once the next is predicted to change the energy by under 0.02 eV, or 0.06 after the last that is allowed, and that change is added. A saddle whose first forces reach 0.15 eV/Å (rms) is also tested by a step off it, if any step is left.", "The remaining notes are on the crystal's structure and ground state.", "The gap in r²SCAN is typically 20 to 30% too narrow, by our tests."], "caution": "Some of these results are doubtful; see the notes after them.", "structure": {"cell": {"a": 3.929, "c": 5.559}, "sites": [["Ga", "2g", 0, 0.5, 0.2585], ["As", "1a", 0, 0, 0], ["P", "1c", 0.5, 0.5, 0.5]], "relaxed_in": "r²SCAN", "starting_structure": "an ordered model of a disordered alloy, made by putting other elements into a structure from the Materials Project or the Crystallography Open Database and relaxing it with the learned potential PET-OMat"}, "values": {"barrier_in_all_three_directions_eV": 2.27, "hops_calculated_in_DFT": [{"between": "two Ga sites", "length_Å": 4.0, "direction": "along ⟨111⟩", "saddle_above_the_lowest_form_eV": 2.25}, {"between": "two Ga sites", "length_Å": 3.86, "direction": "along ⟨111⟩", "saddle_above_the_lowest_form_eV": 2.27}], "neighbours_of_the_moving_ion": {"at_the_limiting_saddle": "1 P at 2.25 Å, 1 more P at 2.64 Å and 2 As at 2.72 to 2.81 Å", "nearest_other_atom_there": "P at 2.92 Å", "nearest_P_there_had_they_not_moved": "1.85 Å", "nearest_P_when_it_is_on_its_lattice_site": "2 at 2.38 Å"}, "size_correction_in_the_barrier_eV": 0.13, "by_the_learned_potential_alone": {"barrier_in_all_three_directions_eV": 1.9, "energies_along_the_limiting_hop_without_size_correction_eV": [0.0, 0.34, 1.03, 1.57, 1.77, 1.57, 1.01, 0.53, 0.0], "limiting_hop_bows_by_Å": 0.6}}, "ground_state": {"method": "r²SCAN", "program": "dft", "energy_above_hull_meV_per_atom": 8, "magnetic_order": "none"}, "notes_on_the_results": {"notes": ["The supercell has 64 atoms and repeats every 11.1 Å, with the crystal's lattice held. The vacancy is made by removing Ga³⁺, against a uniform background charge, so no polaron goes with it. A real vacancy may take a lower charge than that.", "On the potential's vacancy and saddle, r²SCAN found forces of 0.26 eV/Å (rms). Relaxing them in r²SCAN moved atoms by up to 0.57 Å. That took 1 step for the vacancy and 9 steps for the saddle.", "The easiest path, which crosses the crystal along a, or along a like direction in a separate row, takes 1.94 eV, by a calculation that rests partly on structures which only the potential relaxed.", "In the supercell the potential has 1.74 eV for the saddle that limits its own easiest path, and on the same structures, with no atom moved, a second potential, PET-OMat, has 1.67 eV.", "The search follows a limited number of forms and hops, and can miss a lower path. Of 6 candidate hops, 4 were followed to a saddle."]}, "run_times": {"this_property": ["The learned potential PET-MAD, relaxations and nudged elastic bands for a vacancy's hops (63 atoms, at least 4 paths, minima and saddles relaxed again with 255 atoms): 3.9 min on 16 vCPUs (AMD EPYC).", "The learned potential PET-MAD, finite-difference Hessian to precondition DFT's steps, 3 runs (63 atoms): 36 to 41 s each on 4 vCPUs (Intel Xeon), summing to 1.9 min.", "r²SCAN single point, 22 runs (63 atoms, 1 k-point, charged cell): 18 to 34 s each on 4 vCPUs, summing to 9.3 min.", "Together these used 1.8 vCPU-hours."]}}